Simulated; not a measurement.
{"formula": "Ca2PdZn5", "space_group": "Cmcm", "property": "relaxed structure and formation energy", "method": {"name": "r²SCAN", "program": "dft", "known_error": "On alloys and other crystals with few anions or none in our tests, it missed measured formation enthalpies by 0.05 eV per atom and volumes by 1.5% on average. Its competing phases and elements may have used any of our builds. Put on one zero, their energies agreed within 0.13 meV per atom in nine of ten, but about one magnetic run in fifty ended in another state."}, "notes": ["A learned potential took the relaxation's first steps, and DFT finished it. No distortion of lower symmetry was looked for, except any that an order of spins or orbitals brings, so the crystal may be unstable against one.", "The hull is built from a list of measured and predicted phases of these elements, in the same method. Most of those were relaxed by a learned potential and then loosely by DFT, which in a few left the potential's cell as it was.", "In our tests the cohesive energies of 22 transition metals missed by 0.4 eV per atom on average, and a compound carries its elements' errors in proportion.", "The states at the Fermi level are averaged over about 0.1 eV.", "A label such as Ca1 counts that element's sites, in the structure's order.", "The formation energy is relative to fcc Ca, fcc Pd (ferromagnetic in r²SCAN, unlike the real metal; the moments lower that metal by about 10 meV per Pd atom) and hcp Zn.", "Our list of phases has no other structure of this formula, so none was compared."], "values": {"formation_energy_eV_per_atom": -0.362, "energy_above_hull_meV_per_atom": 53, "cohesive_energy_eV_per_atom": 2.32, "band_gap_eV": 0.0, "states_at_fermi_level_per_eV_per_atom": 0.42, "unenhanced_sommerfeld_coefficient_mJ_per_K2_per_mol_of_atoms": 0.98, "density_g_per_cm3": 5.53, "volume_Å3_per_atom": 19.27, "magnetic_order": "none", "dimensions_of_bonding": 3, "is_polar": false, "nearest_neighbours_Å": {"Zn–Zn": 2.49, "Pd–Zn": 2.54, "Ca–Zn": 3.06}, "neighbours": {"Ca1": "10 Zn (2 at 3.14, 4 at 3.27 and 4 at 3.50 Å) and 4 Pd at 3.25 Å", "Ca2": "13 Zn at 3.06 to 3.42 Å and 2 Pd at 3.06 Å", "Pd": "3 Zn (1 at 2.54 and 2 at 2.55 Å) and 6 Ca (2 at 3.06 and 4 at 3.25 Å)", "Zn1": "1 Pd at 2.54 Å, 6 Zn (2 at 2.54 and 4 at 2.85 Å) and 5 Ca (1 at 3.27 and 4 at 3.50 Å)", "Zn2": "6 Zn at 2.49 to 2.85 Å and 4 Ca (3 at 3.14 and 1 at 3.22 Å)", "Zn3": "4 Zn (2 at 2.52, 1 at 2.54 and 1 at 2.68 Å), 1 Pd at 2.55 Å and 5 Ca (2 at 3.06, 2 at 3.27 and 1 at 3.42 Å)"}, "shortest_distances_of_other_pairs_Å": {"Ca–Ca": 3.82}, "lowest_mixture_of_other_formulas": [{"formula": "CaZn2", "space_group": "Imma", "share_of_atoms": 0.5, "formation_energy_eV_per_atom": -0.318, "structure_is_from": "the Materials Project"}, {"formula": "CaPd2Zn3", "space_group": "P6/mmm", "share_of_atoms": 0.375, "formation_energy_eV_per_atom": -0.596, "structure_is_by_analogy": true}, {"formula": "CaZn5", "space_group": "P6/mmm", "share_of_atoms": 0.125, "formation_energy_eV_per_atom": -0.263, "structure_is_from": "the Materials Project"}], "energy_above_that_mixture_meV_per_atom": 53}, "structure": {"cell": {"a": 4.337, "b": 15.944, "c": 8.92}, "sites": [["Ca", "4a", 0, 0, 0], ["Ca", "4c", 0, 0.1941, 0.25], ["Pd", "4c", 0, 0.5583, 0.25], ["Zn", "4c", 0, 0.3989, 0.25], ["Zn", "8f", 0, 0.1868, 0.6105], ["Zn", "8f", 0, 0.3469, 0.5197]], "relaxed_in": "r²SCAN", "before_relaxation": {"source": "a calculated one from the Alexandria database", "space_group": "Cmcm", "cell": {"a": 4.256, "b": 16.312, "c": 9.222}, "sites": [["Ca", "4a", 0, 0, 0], ["Ca", "4c", 0, 0.1904, 0.25], ["Pd", "4c", 0, 0.5557, 0.25], ["Zn", "4c", 0, 0.3982, 0.25], ["Zn", "8f", 0, 0.1902, 0.6106], ["Zn", "8f", 0, 0.3512, 0.5231]]}}, "notes_on_the_results": {"notes": ["No lower state came from starting with parallel spins."]}, "run_times": {"relaxation_and_ground_state": ["The learned potential PET-MAD, first guess at the structure, which DFT may not use (16 atoms): 11 s on 4 vCPUs (AMD EPYC).", "r²SCAN single point, 2 runs (16 atoms): 25 s (120 k-points, light settings) and 40 s (48 k-points, spin-polarised) on 4 vCPUs (Intel Xeon).", "r²SCAN single point, 3 runs (16 atoms): from 9 s (120 k-points, spin-polarised, light settings) to 17 s (288 k-points) on 16 vCPUs (Intel Xeon), summing to 36 s.", "r²SCAN relaxation (16 atoms, 144 k-points, 5 steps): 22 s on 16 vCPUs (Intel Xeon).", "r²SCAN single point with band energies (16 atoms, 160 k-points, bands at 166 k-points): 23 s on 16 vCPUs (Intel Xeon).", "Together these used 27 vCPU-minutes."]}}